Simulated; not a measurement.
{"formula": "KPb2(CO3)2F", "space_group": "P6_3/mmc", "property": "electronic permittivity and Born charges", "method": {"name": "HSE06 perturbation theory, with the ions held, on the structure from r²SCAN+rVV10", "program": "dft", "known_error": "In our tests of HSE06 on 19 crystals without moments, the electronic permittivity was typically 2% from the measured one, and at worst 35% too low."}, "notes": ["The indices and the reflectance, at normal incidence, hold well below the gap and above the vibrations, and the polarisability is by Clausius and Mossotti's relation. A single permittivity is a mean over directions, and the single index and the reflectance follow from the mean electronic permittivity. The principal indices are listed lowest first, and the birefringence is their spread.", "Tensors have x along a and y in the plane of a and b, and a Born tensor is that of the atom at its site's listed position, with a row for each direction of the field.", "The structure's stability wasn't tested in HSE06.", "The values leave out spin–orbit coupling.", "The remaining notes are on the crystal's structure and ground state.", "The gap in r²SCAN+rVV10 is typically 20 to 30% too narrow, by our tests.", "With spin–orbit coupling a gap in r²SCAN+rVV10 is usually too narrow, so it needn't be nearer the real one than the gap without."], "structure": {"cell": {"a": 5.272, "c": 13.755}, "sites": [["K", "2c", "1/3", "2/3", 0.25], ["Pb", "4f", "1/3", "2/3", 0.5803], ["C", "4e", 0, 0, 0.1057], ["O", "12k", 0.141, 0.282, 0.1052], ["F", "2d", "1/3", "2/3", 0.75]], "relaxed_in": "r²SCAN+rVV10", "starting_structure": "a measured one from the Crystallography Open Database"}, "values": {"electronic_permittivity": 3.44, "refractive_index": 1.86, "principal_refractive_indices": [1.684, 1.935, 1.935], "birefringence": 0.251, "reflectance_below_the_gap": 0.09, "electronic_polarisability_Å3_per_formula_unit": 17.7, "electronic_permittivity_tensor": [[3.75, 0, 0], [0, 3.75, 0], [0, 0, 2.84]], "born_charges_e": [{"site": "K", "mean": 1.3, "tensor": [[1.2, 0, 0], [0, 1.2, 0], [0, 0, 1.51]]}, {"site": "Pb", "mean": 3.48, "tensor": [[3.83, 0, 0], [0, 3.83, 0], [0, 0, 2.78]]}, {"site": "C", "mean": 2.03, "tensor": [[2.93, 0, 0], [0, 2.93, 0], [0, 0, 0.23]]}, {"site": "O", "mean": -1.8, "tensor": [[-2.23, 0, 0], [0, -2.43, 0.11], [0, 0.04, -0.74]]}, {"site": "F", "mean": -1.53, "tensor": [[-0.75, 0, 0], [0, -0.75, 0], [0, 0, -3.1]]}]}, "ground_state": {"method": "r²SCAN+rVV10", "program": "dft", "energy_above_hull_meV_per_atom": 0, "magnetic_order": "none"}, "run_times": {"this_property": ["HSE06 single point (24 atoms, 18 k-points): 14 s on 16 vCPUs (AMD EPYC).", "HSE06 DFPT permittivity and Born charges with their ground state (24 atoms, 18 k-points, further k-points of its own for the field's response): 85 s on 16 vCPUs (AMD EPYC).", "Together these used 26 vCPU-minutes."]}}